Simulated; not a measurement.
{"film": "amorphous Ga–Zn oxide (Ga:Zn = 5:1)", "defect": "an oxygen vacancy", "method": "Plane-wave PAW DFT in VASP 6.6.1, with the potentials In_d, Ga_d_GW, Zn, O and H, at 450 eV, in a periodic amorphous cell of about 72 metal atoms, made self-consistent at the one k-point (¼, ¼, ¼). Each run begins with a rough one in PBEsol, which in a charged cell gives a BRMIX warning, as it starts from neutral atoms. Every run is a single point at a structure that r²SCAN relaxed in our DFT code, in a cell that a learned potential had quenched. A defect's structure is a minimum from a search about one site. It needn't be the lowest there, nor its charge the stable one. The cell has one defect for about 100 O, and a uniform background cancels any charge. Its O are matched to the perfect film's by the least movement, which also names any vacant site, and a distance from the defect is from the nearest of that site and its H. r²SCAN and LAK are meta-GGAs, and HSE06 is a screened hybrid. A quadrupole coupling, as NMR sees it, is C_Q = eQV_zz/h, where V_zz is the largest principal value in size of the electric field gradient at the nucleus, with the atoms at rest and no spin. η is that tensor's asymmetry, from 0 to 1, and near 1 the sign of C_Q means little. Q is 2.85783 for ²H, −25.58 for ¹⁷O, 772 for ¹¹⁵In, 107 for ⁷¹Ga and 122 for ⁶⁷Zn, in mb (Pyykkö, Mol. Phys. 116, 1328, 2018), the last good to 8%. The cores are frozen, so their polarisation is left out. The atoms described are any H, any hydroxyl's O, the nearest metal to any H on metal and, where electrons are trapped, the nearby metal or pair of metals whose spheres gain most s electrons in r²SCAN. Beside an H, those must also match the metals that hold the electrons in our DFT code. If that leaves no O or no metal, the most changed one is added, which is that within 4 Å whose 1s level the defect moves most, up or down. In, Ga and Zn count as bonded to O within 2.65, 2.35 and 2.5 Å, and to H within 2.45, 2.2 and 2.25, and H to O within 1.3.", "film's_making": "The film is modelled by 8 cubic, periodic and stoichiometric cells of 174 atoms, with no surface and no hydrogen of their own. A learned potential cooled each from a melt, at 10 K/ps from 1,900 to 700 K, at no pressure. r²SCAN relaxed the cells to zero pressure, though a cube keeps a shear stress of about 1 GPa, and aged them: it put a vacancy (neutral, and +2) or a proton at each O, or a hydride beside each metal atom, relaxed, undid that and relaxed again, and kept any form that was over 0.04 eV lower with no O–O or metal–metal bond. A wider search can still find lower ones. A sputtered or ALD film isn't made so, and its structure may differ.", "known_errors": "Against PySCF's r²SCAN with all electrons in 11 small molecules, the gradients at In, Ga and Zn were on average 10 to 12% too small with the usual potentials, and 2 to 4% with semicore ones, which free the next s and p shells. With either they were about 4% too small at O, and 3% too large at H. In four cells of amorphous InGaZnO₄, semicore potentials raised In's by 10%, Ga's by 9% and Zn's by 4%. No value here is corrected for that. In five defects' cells with the usual potentials, a cutoff of 600 eV or four k-points moved an element's in r²SCAN by under 1% on average. No larger cell was tried, and no second code has repeated a film.", "lab_check": "Against seven measured couplings of Zn, Ga and O in crystalline oxides and hydroxides, r²SCAN's median miss was 20%, which misses our bar of 15%, LAK's 20% and HSE06's 18%. r²SCAN's were 20 to 26% too small at three Ga, 43% at the one Zn, and up to 17% too large at three O. With semicore potentials, which we tried afterwards, its median miss was 18%. We found none at In or H, or in a film.", "series": "Quadrupole couplings: oxygen vacancies in amorphous Ga–Zn oxide (Ga:Zn = 5:1)", "cell": {"name": "cell 6, site 142", "atoms_with_no_defect": "Ga60 Zn12 O102", "side_Å": 12.78, "film's_density_g/cm³": 5.2}, "charge": "0", "metals_about_the_vacant_site_in_the_perfect_film": "Ga3", "atoms_within_4_Å_of_the_defect_or_described_below,_by_their_numbers_in_this_cell,_xyz_in_Å": "the vacant site: 0.00 0.00 0.00; Ga 15: 0.60 -0.96 -0.54; Ga 13: -0.57 1.26 -0.41; O 123: 0.85 -2.37 0.82; O 101: -0.73 -2.26 -1.19; O 115: -0.60 2.22 1.35; O 165: -2.51 0.92 -0.28; O 154: 2.36 -0.96 -1.14; Ga 8: -0.76 0.96 2.72; O 162: -0.04 2.53 -1.64; O 82: 2.36 -0.14 2.18; Ga 4: 1.34 -1.63 2.44; O 127: -0.13 -0.75 3.23; Ga 7: -0.98 -3.35 0.32; O 164: -1.87 -2.46 1.77; O 132: -2.47 0.27 2.61; O 98: -1.52 -0.62 -3.30; Ga 5: -2.14 -2.04 -2.39; O 114: 1.06 0.56 -3.71; Ga 52: -3.54 0.99 1.32; O 97: 2.45 3.13 -0.40", "about_this_form": ["The film doesn't go back once this defect is undone, so its changes include a lasting rearrangement."], "nuclei": [{"nucleus": "¹⁷O of atom 98", "is": "the most changed O within 4 Å", "neighbours_(and_how_many_O_each_metal_has)": "Ga at 1.80 Å (4 O), Ga at 1.86 Å (6 O), Ga at 2.33 Å (5 O)", "from_the_defect_Å": 3.69, "in_the_perfect_film": "Ga at 1.89 Å (6 O), Ga at 1.89 Å (4 O), Ga at 1.94 Å (4 O)", "moved_from_there_Å": 0.89, "in_the_perfect_film_in_r²SCAN": {"C_Q_MHz": 4.5, "η": 0.45}, "C_Q_MHz": {"r²SCAN": 4.14, "LAK": 3.89, "HSE06": 4.29}, "η": {"r²SCAN": 0.77, "LAK": 0.76, "HSE06": 0.79}}, {"nucleus": "⁷¹Ga of atom 15", "is": "a metal with a share of the trapped electrons", "neighbours": "O at 1.86, 1.97 and 1.98 Å; nearest metal Ga at 2.51 Å", "from_the_defect_Å": 1.26, "in_the_perfect_film": "O at 1.82, 1.87, 1.89 and 1.94 Å; nearest metal Ga at 2.87 Å", "moved_from_there_Å": 0.88, "s_electrons_gained_in_r²SCAN": 0.1, "in_the_perfect_film_in_r²SCAN": {"C_Q_MHz": -23.6, "η": 0.66}, "C_Q_MHz": {"r²SCAN": 30.3, "LAK": 31.0, "HSE06": 31.2}, "η": {"r²SCAN": 0.62, "LAK": 0.66, "HSE06": 0.63}}, {"nucleus": "⁷¹Ga of atom 13", "is": "a metal with a share of the trapped electrons", "neighbours": "O at 1.85, 1.97 and 2.01 Å; nearest metal Ga at 2.51 Å", "from_the_defect_Å": 1.44, "in_the_perfect_film": "O at 1.80, 1.85, 1.90 and 1.93 Å; nearest metal Ga at 3.19 Å", "moved_from_there_Å": 0.47, "s_electrons_gained_in_r²SCAN": 0.09, "in_the_perfect_film_in_r²SCAN": {"C_Q_MHz": -23.6, "η": 0.68}, "C_Q_MHz": {"r²SCAN": 26.7, "LAK": 27.5, "HSE06": 27.5}, "η": {"r²SCAN": 0.81, "LAK": 0.84, "HSE06": 0.84}}], "other_atoms_within_4_Å": {"columns": "the atom (and its neighbours), its distance from the defect in Å, C_Q in MHz in the perfect film in r²SCAN, the same here in r²SCAN, LAK and HSE06, and η here in r²SCAN", "rows": ["O 123 (Ga3Zn, was Ga2Zn) 2.65 4.91 2.00 1.89 2.08 0.55", "O 101 (Ga3) 2.65 4.64 4.94 4.58 5.18 0.43", "O 115 (Ga3) 2.66 6.28 6.57 6.21 6.74 0.50", "O 165 (Ga3) 2.68 6.17 6.11 5.74 6.32 0.31", "O 154 (Ga2Zn) 2.79 -7.02 -5.64 -5.38 -5.84 0.52", "Ga 8 (4 O) 2.98 11.4 15.9 15.9 16.5 0.54", "O 162 (Ga3, was Ga2) 3.01 6.36 6.09 5.81 6.25 0.50", "O 82 (Ga2Zn) 3.21 -5.01 5.50 5.15 5.68 0.96", "Ga 4 (4 O) 3.22 -11.7 13.1 13.0 13.5 0.36", "O 127 (Ga3) 3.32 4.52 4.86 4.62 5.00 0.73", "Ga 7 (5 O) 3.50 7.6 10.4 10.4 10.7 0.80", "O 164 (Ga3) 3.56 4.38 4.96 4.62 5.18 0.86", "O 132 (Ga3) 3.60 3.94 5.10 4.78 5.29 0.43", "Ga 5 (4 O) 3.80 -15.4 12.3 12.3 12.9 0.59", "O 114 (Ga2Zn2) 3.90 4.77 4.47 4.28 4.57 0.69", "Ga 52 (4 O) 3.90 14.8 -11.8 -11.8 -12.1 0.74", "O 97 (Ga3) 3.99 6.17 6.02 5.65 6.20 0.77"]}, "run_times": ["r²SCAN ground state, with core levels and field gradients, in VASP, 2 runs (173 to 174 atoms): 408 to 485 s each on 16 vCPUs (AMD EPYC).", "LAK ground state, with core levels and field gradients, in VASP (173 atoms): 734 s on 16 vCPUs (AMD EPYC).", "HSE06 ground state, with core levels and field gradients, in VASP (173 atoms): 4,444 s on 16 vCPUs (AMD EPYC)."]}